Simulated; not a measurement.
{"formula": "Ta3NbSn", "space_group": "C2/c", "property": "orbital make-up of the electronic states", "method": {"name": "r²SCAN, with Löwdin's projections of the states", "program": "our DFT code", "known_error": "In our tests on 61 crystals, our DFT code and VASP agreed within 0.05 eV on a centre and 1 point on a share nine times in ten, but another choice of orbitals often changes a share by 10 to 60% of itself, and typically moves a centre by 0.1 eV, or by 0.3 for an early metal's d and 0.7 for a metal's p."}, "notes": ["Our DFT code projects the states on free atoms' orbitals, made orthogonal by Löwdin's method, and our own script averages over energy, so counts and shares are approximate.", "A shell's centre is the mean energy of the middle 80% of its filled states, over all its element's atoms, and its marks are the means around their 10% and 90% points. Its count includes its share of the bonds, so a formally empty shell has one too.", "Energies are from the Fermi level, and states are counted down to −17 eV. A shell may have gaps between its marks, so its centre is a mean and needn't be a level. Weight in a distant band can pull a mark far out, and the centre too.", "Densities of states are of both spins, and are converged to about 5%, except beside narrow peaks and in dips. Those at the Fermi level are averaged over about 0.1 eV, so beside a steep edge they take in its tail.", "The rest of the states lies in shells that aren't named, such as most elements' outer s, or in no orbital, as between the atoms. Most metals' empty p shells aren't projected on, so their neighbours' counts and shares take in part of that weight.", "These states are calculated without spin–orbit coupling, which would split Sn 5p and Ta 5d."], "values": {"filled_shells": {"Ta 5d": {"electrons_per_atom": 4.0, "centre_eV": -1.78, "lower_mark_eV": -4.1, "upper_mark_eV": -0.4}, "Nb 4d": {"electrons_per_atom": 4.4, "centre_eV": -1.79, "lower_mark_eV": -4.2, "upper_mark_eV": -0.4}, "Sn 5s": {"electrons_per_atom": 1.2, "centre_eV": -8.41, "lower_mark_eV": -9.3, "upper_mark_eV": -4.2}, "Sn 5p": {"electrons_per_atom": 2.9, "centre_eV": -3.47, "lower_mark_eV": -5.5, "upper_mark_eV": -1.0}}, "states_at_the_fermi_level_per_eV_per_atom": 0.76, "mean_states_per_eV_per_atom_in_ranges_from_the_fermi_level": {"−1.5 to 0 eV": 1.26, "−0.3 to 0 eV": 1.0, "0 to 0.3 eV": 0.67, "0 to 1.5 eV": 0.53}, "shares_at_the_fermi_level_percent": {"Ta 5d": 61, "Nb 4d": 24, "Sn 5p": 4, "the rest": 11}, "states_at_the_fermi_level_per_eV_per_atom_of_its_element": {"Ta 5d": 0.77, "Nb 4d": 0.91, "Sn 5s": 0.018, "Sn 5p": 0.14}}, "structure": {"cell": {"a": 11.038, "b": 9.488, "c": 8.219, "beta": 119.79}, "sites": [["Ta", "8f", 0.1136, 0.125, 0.1593], ["Ta", "8f", 0.1923, 0.1266, 0.5462], ["Ta", "8f", 0.193, 0.3765, 0.0441], ["Nb", "8f", 0.1106, 0.3749, 0.6572], ["Sn", "4e", 0, 0.375, 0.25], ["Sn", "4e", 0, 0.875, 0.25]], "relaxed_in": "r²SCAN", "starting_structure": "a calculated one from the Alexandria database"}, "ground_state": {"method": "r²SCAN", "program": "our DFT code", "energy_above_hull_meV_per_atom": 113, "magnetic_order": "none"}, "notes_on_the_results": {"notes": ["Within 1.5 eV of the Fermi level the density of states, per eV and atom and averaged over about 0.1 eV, is highest (1.83) at −1.20 eV. It stays above half of that from −1.43 to −0.68 eV. Within 1.5 eV of the Fermi level it is lowest (0.45) at +0.95 eV."]}, "run_times": {"this_property": ["Our DFT code, r²SCAN single point with density of states (20 atoms, 180 k-points, 900-point k-mesh for the density of states): 2.8 min on 16 vCPUs (Intel Xeon)."]}}